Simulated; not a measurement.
{"material": "amorphous SiO₂/largely crystalline HfO₂ with an oxide layer of 50% Be and 50% P", "family": "dipole layers between amorphous silica and largely crystalline hafnia", "design": {"dopant": "Be", "codopant": "P", "share": 50}, "added_cations_1e14_per_cm2": {"Be": 3.63, "P": 3.63}, "method": "Learned potentials made this structure. NEP89 quenched the two films, and PET-MAD relaxed them, and then, with every mass set to 25 u, melted the middle of the stack at 5000 K, held it at 3200 K for 4.5 ps, cooled it to 1400 K in 9 ps and then to 100 K, and relaxed it. r²SCAN at 500 eV (PAW, Γ point, dipole correction) then relaxed it for up to 12 steps, towards 0.12 eV/Å. Atoms tagged 0 stayed where the potentials put them, and those tagged 2 moved as one body. The undoped stacks' and crystalline oxides' values were calculated beforehand in the DFT code, with the same PAW files. A threshold shift is the vacuum step of a blank, which is the same stack with a layer of HfO₂, less this stack's. In trials with P alone, no chain of bonds joined the silica to the hafnia in 3 of 16 cells. The shift of such a cell is that of two separate faces with the oxide between them, and not of a bonded gate stack.", "check_against_measurements": "This method missed its check: for six elements, differences between mean shifts were 0.32 V off, where 0.25 was allowed and predicting no change gives 0.44. That supports a large change's direction, and not its size. The other quantities are unchecked. No measured shift was compared for Be. No measured shift was compared for P.", "limits": "There is no silicon channel, gate metal or fixed charge, and the layer was put at the interface by hand. The potentials have no explicit long-range electrostatics. PET-MAD's energies favour large dipoles more than r²SCAN's do, so it probably exaggerates differences between layers. The slab's free faces can set its gap. The melt's height is fixed by an assumed volume for each oxide, which the added thickness mostly repeats.", "note": "This is one small glass. Its step scatters from glass to glass by 0.6 to 1.2 V, depending on the layer, so only the mean of many is a prediction. A state's shares are as the DFT code divides it among the atoms, and another division would give other shares.", "zero_of_the_shifts": "The blank only adds HfO₂ to HfO₂, which should shift nothing, yet its vacuum step lies 0.26 ± 0.05 V from that of the stack with no layer, for an unknown cause. So the zero of these shifts is unsure by about that much, and those from the blank were mostly more negative than the measured ones. This layer's mean shift is negative from the blank and positive from the stack with no layer, so the calculation doesn't show which way it moves a threshold.", "threshold_shift_of_all_cells_V": {"mean": -0.254, "standard_error": 0.106, "cells": 126, "mean_from_the_stack_with_no_layer": 0.026}, "r2SCAN": {"vacuum_step_hafnia_less_silica_eV": -2.356, "slab_gap_eV": 3.643, "highest_filled_state_shares": {"O": 0.94, "Si": 0.04, "Hf": 0.0, "P": 0.01, "Be": 0.01}, "lowest_empty_state_shares": {"O": 0.4, "Si": 0.0, "Hf": 0.6, "P": 0.0, "Be": 0.0}, "threshold_shift_V": 0.666, "largest_force_left_eV_per_angstrom": 0.059, "dopants": {"Be": {"effective_coordination_number": 3.24, "oxygen_bond_angstrom": 1.584, "share_of_its_oxygens_on_Si": 0.43, "share_of_its_oxygens_on_Hf": 0.36}, "P": {"effective_coordination_number": 3.94, "oxygen_bond_angstrom": 1.539, "share_of_its_oxygens_on_Si": 0.44, "share_of_its_oxygens_on_Hf": 0.31}}, "Si_O_Si_bridges": 41, "oxygens_on_one_Si": 14, "O_O_bonds": 0}, "structure_from_the_learned_potentials": {"cell_angstrom": [10.5, 10.5, 29.0], "elements": "O O O O O O O O O Si O O Si Si O Si Si Si O O O O O O O Si O O O O O Si O O O O O O O O O O Si Si Si O Si O O O Si O O O Si Si O O Si Si Si O Si O Si Si O O Si O Si Si O Hf O O O O O O O Hf Hf O O O Hf Hf O Hf O O O Hf Hf O Hf O O O Hf O O O O O O Hf O O O O Hf O O Hf O Hf Hf O O O O Hf O Hf O O O O O Hf O Hf Hf O Hf Hf O Hf O Hf O O O O O P O O P P O Be O O O O P O O Be Be O Be O", "tags": "1001000100101011101011011101100011011110001100100000001011101111101100002221211212211121211222111111121212112122211111221221121112222212212221221111111111111111111111", "positions_angstrom": [[4.118, 0.186, 12.145], [7.977, 2.748, 6.911], [0.426, 9.484, 7.493], [2.244, 9.086, 12.389], [2.584, 2.646, 5.783], [4.185, 0.449, 6.244], [9.515, 9.741, 5.306], [10.248, 3.879, 10.755], [2.039, 4.202, 7.809], [7.746, 1.691, 8.106], [10.257, 9.765, 12.211], [6.371, 1.012, 7.649], [2.462, 1.278, 9.509], [0.568, 9.525, 5.866], [5.107, 4.35, 13.829], [5.424, 5.401, 9.728], [1.309, 3.971, 10.677], [9.56, 9.828, 8.281], [6.166, 10.41, 10.339], [1.297, 8.131, 5.369], [8.545, 5.911, 10.262], [4.042, 0.942, 9.532], [8.597, 4.931, 5.669], [7.726, 8.574, 11.613], [7.392, 2.149, 9.652], [1.8, 0.337, 16.267], [0.085, 3.268, 6.281], [7.783, 5.066, 14.768], [5.936, 6.852, 10.331], [8.351, 9.051, 7.525], [9.152, 0.88, 8.111], [5.559, 10.349, 6.902], [1.494, 3.194, 14.481], [6.9, 6.52, 12.834], [2.138, 6.81, 7.545], [1.554, 0.251, 10.399], [9.455, 9.454, 9.835], [9.416, 5.193, 12.814], [5.182, 4.616, 16.409], [9.245, 4.48, 8.253], [2.243, 1.184, 7.935], [7.773, 6.522, 7.62], [6.42, 7.59, 11.712], [3.826, 9.169, 11.902], [9.147, 3.828, 6.745], [1.614, 5.299, 5.486], [5.831, 3.762, 12.414], [8.038, 7.598, 5.284], [1.598, 0.23, 5.533], [6.657, 4.666, 8.88], [1.607, 3.85, 6.291], [4.051, 5.562, 8.803], [10.165, 6.702, 6.649], [6.602, 9.758, 5.762], [6.869, 1.255, 10.905], [1.216, 6.734, 6.21], [2.129, 2.756, 9.994], [5.059, 8.222, 12.415], [4.803, 10.012, 9.551], [2.69, 1.112, 6.366], [7.095, 6.551, 14.432], [1.767, 5.414, 10.023], [8.873, 9.697, 11.336], [3.878, 8.911, 10.283], [1.261, 10.336, 11.953], [8.066, 5.465, 8.801], [5.215, 4.518, 11.134], [8.176, 0.651, 11.641], [8.619, 6.443, 6.247], [5.19, 9.317, 8.134], [2.451, 5.576, 8.557], [8.099, 9.102, 5.913], [5.612, 3.897, 21.899], [4.143, 7.397, 23.286], [2.847, 2.15, 23.662], [4.044, 5.914, 18.996], [5.289, 9.147, 23.712], [6.864, 5.601, 20.047], [9.678, 2.521, 19.33], [8.142, 3.898, 21.709], [0.64, 1.451, 16.024], [6.729, 5.647, 22.19], [1.478, 2.15, 22.187], [2.017, 2.155, 19.948], [7.264, 3.876, 18.018], [1.531, 7.062, 17.921], [1.48, 9.149, 22.184], [1.338, 5.431, 16.478], [0.04, 2.147, 23.713], [3.025, 0.263, 19.571], [1.783, 5.591, 20.17], [2.848, 9.152, 23.659], [2.846, 5.653, 23.66], [4.142, 0.397, 23.289], [8.448, 4.062, 19.659], [7.29, 0.391, 18.056], [3.028, 4.054, 19.621], [5.026, 1.763, 16.56], [0.062, 3.787, 16.61], [4.882, 0.686, 19.117], [5.814, 9.326, 18.323], [2.893, 7.399, 21.702], [1.646, 9.148, 19.896], [5.287, 5.646, 23.712], [5.129, 9.785, 16.431], [8.097, 5.65, 23.666], [7.178, 2.122, 20.068], [6.089, 2.128, 18.276], [0.362, 3.9, 21.9], [6.916, 9.168, 20.041], [0.364, 7.399, 21.899], [0.041, 9.149, 23.712], [9.393, 7.398, 23.292], [2.302, 0.849, 17.772], [1.189, 9.382, 16.418], [5.813, 5.379, 18.256], [9.372, 5.762, 19.429], [0.253, 8.865, 18.139], [4.141, 3.896, 23.29], [8.143, 0.399, 21.707], [9.426, 9.007, 19.802], [8.099, 2.15, 23.667], [8.144, 7.398, 21.708], [0.675, 2.336, 17.968], [10.441, 6.45, 15.75], [6.73, 2.149, 22.192], [4.008, 8.85, 19.071], [10.257, 0.358, 18.342], [9.297, 3.114, 14.324], [2.892, 0.399, 21.703], [5.614, 0.399, 21.9], [9.395, 0.397, 23.29], [0.364, 0.399, 21.896], [1.478, 5.65, 22.186], [2.707, 7.302, 19.528], [5.289, 2.148, 23.716], [6.73, 9.148, 22.189], [8.62, 0.436, 19.58], [5.616, 7.398, 21.899], [9.392, 3.898, 23.293], [8.098, 9.151, 23.665], [8.209, 7.396, 19.461], [2.89, 3.899, 21.705], [0.04, 5.649, 23.714], [5.837, 2.123, 11.966], [3.588, 2.393, 13.312], [1.925, 3.832, 12.208], [2.113, 2.657, 13.204], [7.438, 3.762, 12.71], [7.966, 7.606, 15.196], [4.669, 5.205, 15.096], [8.592, 4.27, 13.673], [5.4, 0.726, 14.334], [9.377, 5.053, 11.201], [3.164, 0.448, 15.372], [2.062, 3.936, 17.93], [5.496, 6.528, 14.96], [9.145, 7.864, 17.569], [4.728, 0.554, 15.66], [6.493, 7.342, 18.12], [1.382, 1.303, 12.792], [4.662, 1.249, 13.01], [0.119, 2.88, 15.24], [4.872, 3.55, 19.042], [9.185, 7.275, 16.071], [3.17, 5.471, 15.231]]}, "structure_after_r2SCAN": {"cell_angstrom": [10.5, 10.5, 29.0], "elements": "O O O O O O O O O Si O O Si Si O Si Si Si O O O O O O O Si O O O O O Si O O O O O O O O O O Si Si Si O Si O O O Si O O O Si Si O O Si Si Si O Si O Si Si O O Si O Si Si O Hf O O O O O O O Hf Hf O O O Hf Hf O Hf O O O Hf Hf O Hf O O O Hf O O O O O O Hf O O O O Hf O O Hf O Hf Hf O O O O Hf O Hf O O O O O Hf O Hf Hf O Hf Hf O Hf O Hf O O O O O P O O P P O Be O O O O P O O Be Be O Be O", "tags": "1001000100101011101011011101100011011110001100100000001011101111101100002221211212211121211222111111121212112122211111221221121112222212212221221111111111111111111111", "positions_angstrom": [[4.084, 0.147, 12.066], [7.977, 2.748, 6.911], [0.426, 9.484, 7.493], [2.265, 9.022, 12.38], [2.584, 2.646, 5.783], [4.185, 0.449, 6.244], [9.515, 9.741, 5.306], [10.363, 3.79, 10.709], [2.039, 4.202, 7.809], [7.746, 1.691, 8.106], [10.298, 9.732, 12.196], [6.371, 1.012, 7.649], [2.515, 1.25, 9.499], [0.568, 9.525, 5.866], [5.279, 4.138, 13.641], [5.426, 5.395, 9.698], [1.423, 3.919, 10.691], [9.56, 9.828, 8.281], [6.208, 10.31, 10.322], [1.297, 8.131, 5.369], [8.589, 5.853, 10.267], [4.082, 0.884, 9.515], [8.597, 4.931, 5.669], [7.778, 8.497, 11.655], [7.4, 2.117, 9.66], [2.083, -0.301, 15.917], [0.085, 3.268, 6.281], [7.858, 4.75, 14.616], [5.951, 6.83, 10.324], [8.351, 9.051, 7.525], [9.152, 0.88, 8.111], [5.559, 10.349, 6.902], [1.51, 3.106, 14.513], [6.918, 6.375, 12.762], [2.138, 6.81, 7.545], [1.585, 0.24, 10.392], [9.463, 9.414, 9.827], [9.532, 5.026, 12.755], [5.425, 4.074, 16.158], [9.245, 4.48, 8.253], [2.243, 1.184, 7.935], [7.773, 6.522, 7.62], [6.455, 7.533, 11.715], [3.847, 9.104, 11.891], [9.147, 3.828, 6.745], [1.614, 5.299, 5.486], [5.98, 3.639, 12.237], [8.038, 7.598, 5.284], [1.598, 0.23, 5.533], [6.657, 4.666, 8.88], [1.607, 3.85, 6.291], [4.051, 5.562, 8.803], [10.165, 6.702, 6.649], [6.602, 9.758, 5.762], [6.909, 1.156, 10.868], [1.216, 6.734, 6.21], [2.284, 2.739, 10.012], [5.102, 8.184, 12.426], [4.817, 9.951, 9.561], [2.69, 1.112, 6.366], [7.232, 6.278, 14.332], [1.832, 5.386, 10.059], [8.908, 9.631, 11.337], [3.9, 8.833, 10.278], [1.304, 10.285, 11.932], [8.066, 5.465, 8.801], [5.271, 4.436, 11.048], [8.207, 0.582, 11.63], [8.619, 6.443, 6.247], [5.19, 9.317, 8.134], [2.451, 5.576, 8.557], [8.099, 9.102, 5.913], [6.047, 3.196, 21.551], [4.577, 6.696, 22.938], [3.281, 1.449, 23.313], [4.42, 5.223, 18.692], [5.724, 8.446, 23.364], [7.292, 4.899, 19.725], [10.058, 1.764, 19.163], [8.576, 3.198, 21.361], [1.011, 0.907, 15.704], [7.163, 4.946, 21.842], [1.913, 1.449, 21.838], [2.402, 1.454, 19.605], [7.617, 3.178, 17.681], [1.863, 6.408, 17.593], [1.914, 8.448, 21.836], [1.514, 4.702, 16.168], [0.475, 1.446, 23.365], [3.423, -0.452, 19.218], [2.163, 4.9, 19.82], [3.282, 8.451, 23.311], [3.28, 4.952, 23.312], [4.577, -0.304, 22.941], [8.854, 3.361, 19.285], [7.658, -0.273, 17.698], [3.386, 3.368, 19.245], [5.209, 1.169, 16.366], [0.117, 3.097, 16.604], [5.282, -0.035, 18.813], [6.209, 8.642, 17.935], [3.327, 6.698, 21.354], [2.045, 8.459, 19.566], [5.722, 4.945, 23.364], [5.542, 9.228, 16.053], [8.531, 4.949, 23.317], [7.546, 1.423, 19.737], [6.45, 1.443, 17.97], [0.797, 3.199, 21.552], [7.326, 8.502, 19.673], [0.798, 6.698, 21.551], [0.475, 8.448, 23.364], [9.828, 6.698, 22.944], [2.609, 0.089, 17.455], [1.422, 8.757, 16.018], [6.195, 4.698, 17.971], [9.772, 5.066, 19.086], [0.641, 8.205, 17.802], [4.576, 3.195, 22.942], [8.577, -0.302, 21.359], [9.848, 8.322, 19.501], [8.533, 1.45, 23.318], [8.578, 6.697, 21.359], [1.007, 1.621, 17.733], [10.61, 5.743, 15.492], [7.164, 1.448, 21.844], [4.384, 8.156, 18.65], [10.574, -0.316, 17.981], [9.398, 2.831, 14.15], [3.327, -0.302, 21.355], [6.049, -0.302, 21.551], [9.83, -0.304, 22.942], [0.798, -0.302, 21.547], [1.912, 4.949, 21.838], [3.08, 6.61, 19.158], [5.724, 1.447, 23.368], [7.165, 8.447, 21.841], [8.975, -0.27, 19.244], [6.051, 6.697, 21.55], [9.827, 3.197, 22.945], [8.532, 8.45, 23.316], [8.62, 6.713, 19.136], [3.324, 3.198, 21.357], [0.474, 4.948, 23.366], [5.852, 2.01, 11.895], [3.639, 2.221, 13.491], [2.042, 3.733, 12.247], [2.2, 2.553, 13.235], [7.601, 3.577, 12.479], [8.223, 7.253, 15.05], [4.873, 4.849, 14.973], [8.719, 4.022, 13.521], [5.651, 0.398, 14.071], [9.465, 4.954, 11.132], [3.479, -0.228, 15.066], [2.398, 3.223, 17.563], [5.678, 6.196, 14.978], [9.502, 7.234, 17.291], [5.021, 0.01, 15.377], [6.879, 6.651, 17.815], [1.422, 1.253, 12.8], [4.74, 1.132, 12.954], [0.15, 2.443, 15.135], [5.252, 2.872, 18.755], [9.456, 6.708, 15.8], [3.388, 5.086, 15.115]]}, "run_times": ["melt and quench of 2 cells with the learned potential PET-MAD, 64 runs (166 atoms): 2,256 to 5,092 s each on 4 vCPUs (AMD EPYC, Intel Xeon).", "r²SCAN relaxation, 126 runs (166 atoms): 120 to 810 s each on 16 vCPUs (AMD EPYC, Intel Xeon).", "HSE06 single point, 4 runs (166 atoms): 592 to 668 s each on 16 vCPUs (AMD EPYC, Intel Xeon)."]}